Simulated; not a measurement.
{"subject": "cubic ZnS with Br on 6.25% of the S sites (1.6×10²¹ cm⁻³)", "series": ["Dopants on 6.25% of the S sites of cubic ZnS (1.6×10²¹ cm⁻³)", "Br on S in cubic ZnS"], "host": {"name": "cubic ZnS", "space_group": "F-43m", "conventional_vectors_ang": {"a": [5.39, 0.0, 0.0], "b": [0.0, 5.39, 0.0], "c": [0.0, 0.0, 5.39]}, "about": "Its lattice was relaxed beforehand in our DFT code, with r²SCAN.", "conduction_edge_at": "Γ", "valence_edge_at": "Γ"}, "cell": {"about": "One neutral dopant in a periodic cell with the undoped lattice, so the dopants form an ordered array, all of them substitutional, with no pairs, clusters or compensating defects. It doesn't show whether so much can be dissolved, or how much of it would be active in a real sample. In particular, one neutral dopant can't form a negative DX centre by taking another's electron.", "formula": "Zn16S15Br", "nearest_dopants_apart_ang": 9.3, "vectors_ang": [[-5.39, 5.39, 5.39], [5.39, -5.39, 5.39], [5.39, 5.39, -5.39]]}, "structure": {"method": "r²SCAN in VASP 6.6.1 (our patched build), on a k-mesh of 3×3×3, through Γ, with our own optimiser. PBEsol first relaxed 6 starts with no symmetry in a cell of 64 atoms: the dopant on its site, with its neighbours moved out or in, with a bond broken in either of two ways, and shaken. r²SCAN then relaxed the lowest few there, each with the symmetry that it nearly had, and the best once more with no symmetry and a bond stretched. The lowest, and up to three others that might be lower at this concentration, were then relaxed in this cell. A form with less symmetry is taken only if it's lower by about 0.03 eV. In r²SCAN, a dopant whose valence differs from the replaced atom's began with a moment, and unless one is given lost it, or was lower without it. A hybrid's own relaxation, which wasn't run, might trap a carrier that this leaves free.", "site": "S site, beside 4 Zn", "point_group": "-43m", "keeps_the_site's_symmetry": true, "dopant's_move_ang": 0.0, "bonds_ang": ["Zn 2.641", "Zn 2.641", "Zn 2.641", "Zn 2.641"], "the_replaced_atom's_bonds_ang": ["Zn 2.334", "Zn 2.334", "Zn 2.334", "Zn 2.334"], "atoms_near_the_dopant_ang": ["Br 0.000 0.000 0.000", "Zn -1.525 1.525 1.525", "Zn -1.525 -1.525 -1.525", "Zn 1.525 1.525 -1.525", "Zn 1.525 -1.525 1.525", "S -0.024 -2.714 2.714", "S -0.024 2.714 -2.714", "S -2.714 -0.024 2.714", "S 2.714 2.714 0.023", "S 2.714 0.023 2.714", "S -2.714 2.714 -0.023", "S 0.024 2.714 2.714", "S -2.714 0.024 -2.714", "S -2.714 -2.714 0.024", "S 0.024 -2.714 -2.714", "S 2.714 -0.023 -2.714", "S 2.714 -2.714 -0.023"]}, "lattice_strain": {"method": "r²SCAN in VASP 6.6.1 (our patched build): the doped cell's stress, less the undoped cell's and corrected for the plane waves' cutoff and the forces left on its atoms, over the host's stiffness. This is the strain that would free the cell, to first order, averaged over the dopant's orientations. It includes the free carriers' own effect. The bands below are at the undoped lattice, and the gap's further change is the undoped host's under this strain, in r²SCAN.", "known_error": "Against measured lattices, for 17 dopants in Si, Ge, diamond, GaAs, GaSb and two oxides, the median error in the strain over the dopants' density was 0.25 Å³, or 9%, with every sign right, which passed our check. In those oxides, Nb's in SrTiO₃ was 1% too large, and Sn's in In₂O₃ 37% too small. It has no layered host. ", "mean_linear_strain_percent": 0.886, "linear_strain_over_the_dopants'_density_ang3": 5.55, "gap's_further_change_eV": -0.123}, "bands": {"method": "Each method is a self-consistent run in VASP 6.6.1 (our patched build) on the structure above, with a Gaussian smearing of 0.08 eV and no spin–orbit coupling. Our own script unfolds its orbitals by projecting them on the host's Bloch states. A doped cell's band edge is where most of the weight of the host's edge state has gone, so the dopant's own states may lie in the gap beyond it. Where the dopant splits degenerate states, an edge or valley is the mean of those that fold onto one k-point of the cell. Changes are from the same cell with no dopant, and an edge's own shift is against the mean potential at the cores of the host's atoms beyond the dopant's neighbours. A share on an atom is that of the weight within all the atoms' spheres. Carriers count as free where over half of their orbital (or 35%, if that gives a whole number of them) lies on the host's few states nearest the edge, or nearly all on its nearest dozen, and the edge itself holds some. Two filled orbitals that share one such state evenly count as one. The plane waves reach 430 eV, with the PAW files Br_GW, S_GW and Zn_GW. The undoped host's Fermi surface for that many carriers comes from fine k-meshes of its primitive cell, in the same method, at 0 K, and gives the rigid bands' values. The unfolded band's shift and slope at 4 pairs of k-points then give the values with the dopant, and those with the same carriers in a uniform background in its place. Those points lie away from the array's Bragg planes, on HSE06's surface for the nearest of 0.5, 1, 2 or 3 carriers in the cell. An ordered array also slows an orbital just by mixing in the host's states that it folds nearby, as a random alloy wouldn't. So the slope is divided by that which the same mixture of up to 14 of the nearest would have in the rigid bands. The Fermi level and the edges keep the array's repulsion between those states, except among nearly level ones, whose mean is taken. The optical mass is ne²/ε₀ωp², with ωp unscreened, so a measured plasma edge lies lower by about √ε∞. It has no enhancement by phonons. None of these functionals has the carriers' dynamical screening, which narrows a real doped crystal's gap, and only the hybrid has part of their exchange. The absorption edge is the lowest vertical transition that the carriers don't block, whether or not it's allowed, with no excitons or band tails. The band that holds no carriers is taken to shift as its edge does. The array folds host states near the conduction edge onto each other, and the dopant's self-consistent potential mixes them. The scattering potential is the root-mean-square matrix element between those that first become nearly level, about 1.21 eV from the edge and 1.17 Å⁻¹ apart, times the cell's volume. Where a second band is nearly level at the same wavevector, the mean includes the element with it too, which may be zero by symmetry. In the Born approximation the rate of scattering between them goes as its square. It isn't a mobility, and says nothing of scattering between other states. It's left out where the dopant mixes them strongly with further levels.", "known_error": "The masses missed our check against measured plasma energies: for 10 pairs of host and dopant, HSE06's median error was 32%, and the meta-GGAs' 19 to 34%. In HSE06, Mo in In₂O₃ got no mass, and counts as a miss. P in Ge was within 1%, Sn in In₂O₃ about 10% too light, C in GaAs 45% too heavy, and Nb in SrTiO₃ 65% too light. Two labs' masses for Al in ZnO themselves differ by a factor of 1.8. The rise of the absorption edge, or of the Fermi level over the valence edge, missed our check: for 10 donors in oxides and GaN, HSE06's was always above the measured one, by a median of 0.24 eV, or 82%, and the meta-GGAs' by 0.23 to 0.29 eV. It had the right order in 39 of the 41 pairs of one lab's samples that differ by over 0.05 eV. The gap's narrowing by carriers missed our check: for Si in β-Ga₂O₃ and Zn in GaAs, HSE06 gave only about 12% of that inferred from measurements, and the meta-GGAs about 5%. In our tests on F in ZnO and Al in Si, a cutoff of 620 eV with finer grids moved the meta-GGAs' change of gap, Fermi level and mass by at most 1%. For Al in 54 atoms of Si, a finer k-mesh moved HSE06's by 3%, 1% and under 1%. The array's shape matters. For 147 dopants in two shapes of cell, scaled to one concentration, r²SCAN's change of gap differed by a median of 0.012 eV (28% of it), and for one in ten by over 0.04 eV, or more than its own size. Between two shapes of cell, for 120 donors and acceptors in r²SCAN, the dopant's effect on the Fermi level differed by a median of 0.006 eV (2% of its depth), and for one in ten by over 0.04 eV (9%). Its effect on the mass differed by under 4% of the mass for nine in ten. ", "HSE06, a screened hybrid": {"k_mesh": "2×2×2, shifted off Γ", "spin": "It was run without spin.", "outcome": "Each dopant gives 1 free electron to the host's conduction band, or 1.6×10²¹ cm⁻³.", "undoped_gap_eV": 3.355, "gap_change_eV": -0.132, "conduction_edge": {"shift_eV": -0.241, "weight_kept_percent": 95, "on_the_dopant_percent": 1.6}, "valence_edge": {"shift_eV": -0.108, "weight_kept_percent": 95, "on_the_dopant_percent": 2.2}, "free_electrons": {"with_the_dopant": {"fermi_level_above_the_conduction_edge_eV": 1.251, "fermi_level_above_the_valence_edge_eV": 4.473, "absorption_edge's_rise_eV": 1.244, "optical_mass_in_electron_masses": 0.453, "unscreened_plasma_energy_eV": 2.2}, "undoped_in_a_uniform_background": {"gap_change_eV": -0.174, "fermi_level_above_the_conduction_edge_eV": 1.279, "absorption_edge's_rise_eV": 1.231, "optical_mass_in_electron_masses": 0.461, "unscreened_plasma_energy_eV": 2.18}, "undoped_with_rigid_bands": {"fermi_level_above_the_conduction_edge_eV": 1.219, "absorption_edge's_rise_eV": 1.345, "optical_mass_in_electron_masses": 0.488, "unscreened_plasma_energy_eV": 2.12, "states_at_the_fermi_level_per_eV_cm3": 6.5e+21}}, "band_at_the_fermi_surface": {"slope_over_the_undoped_band's": 1.08, "at_each_pair_of_k_points": [1.13, 1.11, 1.06, 1.05], "with_only_the_seven_nearest_put_down_to_the_array": 1.07, "with_the_array's_own_slowing": 1.04, "weight_kept_percent": 89, "on_the_dopant_percent": 1.9, "mostly_in_its_shell": "s", "on_the_replaced_atom_when_undoped_percent": 3.4}, "scattering_potential_for_electrons_eV_ang3": 16.0, "notes": ["The dopant's effect on the Fermi level's depth is uncertain, as another method's note shows."]}, "r²SCAN, a meta-GGA": {"k_mesh": "6×6×6, shifted off Γ", "spin": "It was run without spin.", "outcome": "Each dopant gives 1 free electron to the host's conduction band, or 1.6×10²¹ cm⁻³.", "undoped_gap_eV": 2.704, "gap_change_eV": -0.01, "conduction_edge": {"shift_eV": -0.099, "weight_kept_percent": 97, "on_the_dopant_percent": 1.7}, "valence_edge": {"shift_eV": -0.09, "weight_kept_percent": 95, "on_the_dopant_percent": 2.1}, "free_electrons": {"with_the_dopant": {"fermi_level_above_the_conduction_edge_eV": 1.163, "fermi_level_above_the_valence_edge_eV": 3.858, "absorption_edge's_rise_eV": 1.278, "optical_mass_in_electron_masses": 0.493, "unscreened_plasma_energy_eV": 2.11}, "undoped_in_a_uniform_background": {"gap_change_eV": -0.031, "fermi_level_above_the_conduction_edge_eV": 1.183, "absorption_edge's_rise_eV": 1.276, "optical_mass_in_electron_masses": 0.502, "unscreened_plasma_energy_eV": 2.09}, "undoped_with_rigid_bands": {"fermi_level_above_the_conduction_edge_eV": 1.178, "absorption_edge's_rise_eV": 1.302, "optical_mass_in_electron_masses": 0.503, "unscreened_plasma_energy_eV": 2.09, "states_at_the_fermi_level_per_eV_cm3": 8.2e+21}, "rigid_bands'_change_with_spin_orbit_coupling": {"fermi_level's_depth_eV": 0.0, "optical_mass_percent": 0}}, "band_at_the_fermi_surface": {"slope_over_the_undoped_band's": 1.02, "at_each_pair_of_k_points": [1.04, 1.03, 1.01, 1.01], "with_only_the_seven_nearest_put_down_to_the_array": 1.01, "with_the_array's_own_slowing": 0.98, "weight_kept_percent": 91, "on_the_dopant_percent": 2.0, "mostly_in_its_shell": "s", "on_the_replaced_atom_when_undoped_percent": 3.3}, "scattering_potential_for_electrons_eV_ang3": 12.0, "notes": ["The dopant's effect on the Fermi level's depth is uncertain. Against the uniform background it's -0.02 eV by the sampled k-points, but -0.06 eV by the two cells' own k-meshes, of a depth of 1.16 eV."]}, "TASK, a meta-GGA made for band gaps": {"k_mesh": "6×6×6, shifted off Γ", "spin": "It was run without spin.", "outcome": "Each dopant gives 1 free electron to the host's conduction band, or 1.6×10²¹ cm⁻³.", "undoped_gap_eV": 3.814, "gap_change_eV": -0.121, "conduction_edge": {"shift_eV": -0.199, "weight_kept_percent": 84, "on_the_dopant_percent": 0.9, "split_between": [{"shift_eV": -0.199, "weight_percent": 83}, {"shift_eV": 0.271, "weight_percent": 15}]}, "valence_edge": {"shift_eV": -0.078, "weight_kept_percent": 95, "on_the_dopant_percent": 1.9}, "free_electrons": {"with_the_dopant": {"fermi_level_above_the_conduction_edge_eV": 0.966, "fermi_level_above_the_valence_edge_eV": 4.658, "absorption_edge's_rise_eV": 0.96, "optical_mass_in_electron_masses": 0.422, "unscreened_plasma_energy_eV": 2.28}, "undoped_in_a_uniform_background": {"gap_change_eV": -0.097, "fermi_level_above_the_conduction_edge_eV": 0.99, "absorption_edge's_rise_eV": 1.009, "optical_mass_in_electron_masses": 0.483, "unscreened_plasma_energy_eV": 2.13}, "undoped_with_rigid_bands": {"fermi_level_above_the_conduction_edge_eV": 0.969, "absorption_edge's_rise_eV": 1.084, "optical_mass_in_electron_masses": 0.497, "unscreened_plasma_energy_eV": 2.11, "states_at_the_fermi_level_per_eV_cm3": 9.6e+21}}, "band_at_the_fermi_surface": {"slope_over_the_undoped_band's": 1.18, "at_each_pair_of_k_points": [1.29, 1.24, 1.15, 1.13], "with_only_the_seven_nearest_put_down_to_the_array": 1.16, "with_the_array's_own_slowing": 1.09, "weight_kept_percent": 67, "on_the_dopant_percent": 0.8, "mostly_in_its_shell": "s", "on_the_replaced_atom_when_undoped_percent": 3.2}, "scattering_potential_for_electrons_eV_ang3": 10.0, "notes": ["The dopant's effect on the Fermi level's depth is uncertain, as another method's note shows.", "The mass with the dopant is rough, and may change much with the cell, since the band keeps only 67% of its weight at the sampled k-points."]}, "LAK, a meta-GGA made for gaps and bonding": {"k_mesh": "6×6×6, shifted off Γ", "spin": "It was run without spin.", "outcome": "Each dopant gives 1 free electron to the host's conduction band, or 1.6×10²¹ cm⁻³.", "undoped_gap_eV": 3.19, "gap_change_eV": 0.007, "conduction_edge": {"shift_eV": -0.084, "weight_kept_percent": 97, "on_the_dopant_percent": 1.9}, "valence_edge": {"shift_eV": -0.091, "weight_kept_percent": 95, "on_the_dopant_percent": 2.0}, "free_electrons": {"with_the_dopant": {"fermi_level_above_the_conduction_edge_eV": 1.056, "fermi_level_above_the_valence_edge_eV": 4.254, "absorption_edge's_rise_eV": 1.182, "optical_mass_in_electron_masses": 0.51, "unscreened_plasma_energy_eV": 2.08}, "undoped_in_a_uniform_background": {"gap_change_eV": 0.001, "fermi_level_above_the_conduction_edge_eV": 1.075, "absorption_edge's_rise_eV": 1.195, "optical_mass_in_electron_masses": 0.518, "unscreened_plasma_energy_eV": 2.06}, "undoped_with_rigid_bands": {"fermi_level_above_the_conduction_edge_eV": 1.079, "absorption_edge's_rise_eV": 1.197, "optical_mass_in_electron_masses": 0.515, "unscreened_plasma_energy_eV": 2.07, "states_at_the_fermi_level_per_eV_cm3": 8.2e+21}}, "band_at_the_fermi_surface": {"slope_over_the_undoped_band's": 1.01, "at_each_pair_of_k_points": [1.03, 1.02, 1.0, 1.0], "with_only_the_seven_nearest_put_down_to_the_array": 0.99, "with_the_array's_own_slowing": 0.96, "weight_kept_percent": 90, "on_the_dopant_percent": 2.4, "mostly_in_its_shell": "s", "on_the_replaced_atom_when_undoped_percent": 3.3}, "scattering_potential_for_electrons_eV_ang3": 14.0, "notes": ["The dopant's effect on the Fermi level's depth is uncertain, as another method's note shows."]}, "agreement": "The methods agree on the number of free carriers. At the undoped lattice the gap narrows in HSE06 and TASK, and changes by no more than 0.01 eV in r²SCAN and LAK. Against the rigid bands', the optical mass changes by no more than 8% in HSE06, r²SCAN and LAK, and falls in TASK. That difference may be due to the correction for the array, rather than to the functionals."}, "run_times": ["PBEsol relaxation of a doped cell in VASP, 6 runs (64 atoms): 480 to 761 s each on 8 vCPUs (AMD EPYC, Intel Xeon).", "r²SCAN relaxation of a doped cell in VASP, 2 runs (64 atoms): 700 to 3,055 s each on 32 vCPUs (AMD EPYC, Intel Xeon).", "r²SCAN relaxation of a doped cell in VASP (32 atoms): 536 s on 8 vCPUs (AMD EPYC).", "r²SCAN bands of the doped cell in VASP (32 atoms): 528 s on 16 vCPUs (AMD EPYC).", "r²SCAN stress of the doped cell in VASP (32 atoms): 883 s on 16 vCPUs (AMD EPYC).", "r²SCAN stress of the undoped cell in VASP (32 atoms): 962 s on 16 vCPUs (AMD EPYC).", "r²SCAN bands of the undoped cell in VASP (32 atoms): 592 s on 16 vCPUs (AMD EPYC).", "r²SCAN bands of the undoped cell with carriers in a uniform background in VASP (32 atoms): 579 s on 16 vCPUs (AMD EPYC).", "TASK bands of the doped cell in VASP (32 atoms): 826 s on 16 vCPUs (AMD EPYC).", "TASK bands of the undoped cell in VASP (32 atoms): 511 s on 16 vCPUs (AMD EPYC).", "TASK bands of the undoped cell with carriers in a uniform background in VASP (32 atoms): 556 s on 16 vCPUs (AMD EPYC).", "LAK bands of the doped cell in VASP (32 atoms): 569 s on 16 vCPUs (Intel Xeon).", "LAK bands of the undoped cell in VASP (32 atoms): 673 s on 16 vCPUs (AMD EPYC).", "LAK bands of the undoped cell with carriers in a uniform background in VASP (32 atoms): 530 s on 16 vCPUs (Intel Xeon).", "HSE06 bands of the doped cell in VASP (32 atoms): 1,273 s on 32 vCPUs (Intel Xeon).", "HSE06 bands of the undoped cell in VASP (32 atoms): 1,135 s on 32 vCPUs (AMD EPYC).", "HSE06 bands of the undoped cell with carriers in a uniform background in VASP (32 atoms): 1,510 s on 32 vCPUs (AMD EPYC)."]}